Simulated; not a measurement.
{"formula": "SrYAgSe3", "space_group": "Pnma", "property": "band gap", "method": {"name": "HSE06, without phonons or spin–orbit coupling, but for the values that name the coupling", "program": "dft", "known_error": "In our tests on 80 compounds of Cu or Ag, HSE06 missed the measured gap by 0.35 eV on average, and was usually too narrow."}, "caution": "The crystal's structure or ground state is in some doubt; see the notes after the results.", "values": {"band_gap_eV": 2.19, "gap_type": "direct", "valence_top_at": "Γ", "conduction_bottom_at": "Γ", "least_direct_gap_eV": 2.19, "band_gap_with_spin_orbit_eV": 2.1}, "structure": {"cell": {"a": 10.635, "b": 4.162, "c": 13.716}, "sites": [["Ag", "4c", 0.2454, 0.25, 0.2223], ["Sr", "4c", 0.2574, 0.25, 0.5048], ["Y", "4c", 0.006, 0.25, 0.7482], ["Se", "4c", 0.0489, 0.25, 0.1097], ["Se", "4c", 0.2552, 0.25, 0.8393], ["Se", "4c", 0.4391, 0.25, 0.1074]], "relaxed_in": "r²SCAN+rVV10", "starting_structure": "a calculated one from the Open Quantum Materials Database"}, "ground_state": {"method": "r²SCAN+rVV10", "program": "dft", "energy_above_hull_meV_per_atom": 9, "band_gap_eV": 1.72, "magnetic_order": "none"}, "notes_on_the_results": {"notes": ["The gap with spin–orbit coupling is HSE06's, less the 0.09 eV that the coupling takes from the gap in r²SCAN on this structure.", "The remaining notes are on the crystal's structure and ground state.", "The crystal lies 9 meV per atom above another structure of this formula, one from Alexandria in space group P2_1/m."]}, "run_times": {"this_property": ["HSE06 single point with band energies (24 atoms, 24 k-points, bands at 2 k-points): 59 s on 32 vCPUs (Intel Xeon).", "r²SCAN single point (24 atoms, 20 k-points): 33 s on 4 vCPUs (Intel Xeon).", "r²SCAN single point (24 atoms, 72 k-points): 26 s on 16 vCPUs (Intel Xeon).", "r²SCAN single point with band energies (24 atoms, 20 k-points, bands at 45 k-points): 25 s on 16 vCPUs (Intel Xeon).", "r²SCAN single point with band energies (24 atoms, 20 k-points, bands at 4 k-points): 30 s on 4 vCPUs (Intel Xeon).", "r²SCAN+SOC single point with band energies (24 atoms, 20 k-points, with a search for the band edges over many further k-points): 65 s on 16 vCPUs (Intel Xeon).", "Together these used 67 vCPU-minutes.", "Of these, the runs added for a study of the band edges with spin–orbit coupling (methods run: r²SCAN, r²SCAN+SOC) used 35 vCPU-minutes.", "A calculation may also rest on runs that weren't added for it."]}}